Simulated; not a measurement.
{"formula": "InPuBr4", "space_group": "C2/c", "property": "magnetic ground state among collinear orders", "method": {"name": "r²SCAN+rVV10", "program": "dft", "known_error": "On compounds of Ce, Yb and the actinides in our tests, it told rightly whether a magnet has a net moment or is an antiferromagnet in 29 of 41, and gave moments to 30 of 43 that have no magnetic order."}, "notes": ["The moments are spins alone, and a site's is that within a sphere whose radius is about 0.4 of its atom's shortest bond.", "A label such as Br2 counts that element's sites, in the structure's order.", "The values with spin–orbit coupling rest on a further run, with no atom moved and the spins started along c. All the others leave it out. A small change in an actinide's spin doesn't show that the coupling matters little.", "A partly filled 5f shell has several states in r²SCAN, and a calculation can end in one that is up to 0.1 eV per atom above the lowest, with another gap and another ranking of the magnetic orders.", "The moments on plutonium are the spins alone, without the orbital moment, which opposes the spin and is usually as large or larger. The real moments on plutonium, and their order, may be quite different, or they may vanish. With five 5f electrons plutonium's real moment is about 1 μB at most, and with six it is zero, so a larger spin here doesn't mean a larger real moment.", "r²SCAN puts the filled 5f levels of plutonium too high and the empty ones too low, so the real gap may be much wider than r²SCAN's, as it was by 1.5 to 2 eV in our tests of three dioxides.", "With spin–orbit coupling a gap in r²SCAN+rVV10 is usually too narrow, so it needn't be nearer the real one than the gap without."], "caution": "Some of these results are doubtful; see the notes after them.", "structure": {"cell": {"a": 9.733, "b": 15.155, "c": 7.235, "beta": 127.01}, "sites": [["In", "4e", 0, 0.1439, 0.25], ["Pu", "4e", 0, 0.5885, 0.25], ["Br", "8f", 0.164, 0.2798, 0.6742], ["Br", "8f", 0.2264, 0.4655, 0.2332]], "relaxed_in": "r²SCAN+rVV10", "starting_structure": "a calculated one from the Alexandria database"}, "values": {"magnetic_order": "ferromagnetic", "kind_of_order_is_decided_in_this_method": false, "net_moment_μB_per_formula_unit": 5.0, "magnetisation_T": 0.27, "site_moments_μB": {"Pu": 4.79, "Br2": -0.03}, "with_spin_orbit": {"sizes_of_spin_moments_μB": {"Pu": 4.62}, "net_spin_moment_μB_per_formula_unit": 4.86}, "without_it_on_the_same_k_points": {"sizes_of_spin_moments_μB": {"Pu": 4.79}, "net_spin_moment_μB_per_formula_unit": 5.0}, "list_of_orders": [{"order": "parallel spins", "energy_meV_per_magnetic_atom": 0}, {"order": "spins opposed in all of the Pu–Pu pairs at 4.50 Å and none at 6.29 Å", "energy_meV_per_magnetic_atom": 0.2}, {"order": "spins opposed in all of the Pu–Pu pairs at 4.50 Å and half at 6.29 Å", "energy_meV_per_magnetic_atom": 0.3}, {"order": "spins opposed in all of the Pu–Pu pairs at 4.50 Å and all at 6.29 Å", "energy_meV_per_magnetic_atom": 0.3}]}, "ground_state": {"method": "r²SCAN+rVV10", "program": "dft", "energy_above_hull_meV_per_atom": 47}, "notes_on_the_results": {"notes": ["By their coarse meshes of k-points, the list's energies can be several meV off.", "The lowest orders that were compared lie within 1 meV per magnetic atom of each other, so in this method the crystal would order only below about 10 K, if at all, unless other pairs of spins couple more strongly.", "The magnetic order is undecided, since the lowest states are too close to rank with confidence. One of them has opposed spins and no net moment, and the values are for another.", "This is the lowest state found from nine collinear starts. The list's distances and energies, per Pu, are from rougher runs with fewer k-points, on the structure relaxed from parallel spins. The gap depends on the order: in r²SCAN+rVV10 and on the same k-points, another state, with opposed spins and no net moment, has a gap that is 0.15 eV wider. The list leaves out further states, from +0.4 up."]}}